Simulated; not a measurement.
{"formula": "YRh4B4", "space_group": "P4_2/nmc", "property": "plasma frequency and Fermi velocity", "method": {"name": "r²SCAN", "program": "The DFT code and BoltzTraP2 26.3.1", "known_error": "In our tests on 28 metals, its plasma frequencies missed the measured ones by 13% in the median and were mostly too high, most of all in the magnets Fe and FeSn, at 1.7 and 2.6 times the measured."}, "notes": ["BoltzTraP2 interpolated the bands from 655 irreducible k-points. The sums over the Fermi surface are at 300 K, without spin–orbit coupling. The plasma frequency is Drude's, unscreened. All electrons are taken to have one mean free path λ, which isn't calculated. Correlations that make electrons heavier are left out.", "The remaining notes are on the crystal's structure and ground state.", "A real form can lie above another if it is made at high pressure or temperature. DFT can also misrank two forms, as r²SCAN puts rutile above anatase, and hcp Co above bcc."], "caution": "The crystal's structure or ground state is in some doubt; see the notes after the results.", "values": {"plasma_frequency_eV": 3.74, "rms_fermi_velocity_1e5_m_per_s": 3.62, "resistivity_times_mean_free_path_1e-16_ohm_m2": 13.9, "lowest_plasma_frequency_eV": 3.17, "highest_plasma_frequency_eV": 4.0, "resistivity_times_mean_free_path_along_best_axis_1e-16_ohm_m2": 12.7, "resistivity_times_mean_free_path_along_worst_axis_1e-16_ohm_m2": 17.2}, "structure": {"origin_choice": 2, "cell": {"a": 5.309, "c": 7.416}, "sites": [["Y", "2a", 0.75, 0.25, 0.75], ["Rh", "8g", 0.25, 0.5016, 0.6047], ["B", "8g", 0.25, 0.0799, 0.9003]], "relaxed_in": "r²SCAN", "starting_structure": "a measured one from the Crystallography Open Database"}, "ground_state": {"method": "r²SCAN", "program": "dft", "energy_above_hull_meV_per_atom": 19, "magnetic_order": "none"}, "notes_on_the_results": {"notes": ["The plasma frequency is 4.00 eV in the ab plane and 3.17 along c, with a root mean square of 3.74.", "The resistivity times λ is 12.7 × 10⁻¹⁶ Ω m² in the ab plane and 17.2 along c, with a harmonic mean of 13.9.", "The remaining notes are on the crystal's structure and ground state.", "Another structure of this formula, one built by analogy with a form of YIr₄B₄, in space group P4_2/n, lies 13 meV per atom below the crystal."]}, "run_times": {"this_property": ["r²SCAN single point with band energies, 7 runs (18 atoms, 216 k-points): from 5 s (bands at 48 k-points) to 23 s (bands at 655 k-points) on 16 vCPUs (AMD EPYC), summing to 1.7 min.", "BoltzTraP2, band interpolation and Boltzmann transport, 4 runs (18 atoms, 6 bands): from 4 s (48 irreducible k-points) to 9 s (655 irreducible k-points) on 4 vCPUs (AMD EPYC), summing to 22 s.", "Together these used 28 vCPU-minutes."]}}